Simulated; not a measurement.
{"material": "Pm-3m NdZn(110) on Pm-3n Nb₃Ge(110)", "family": "joints between two conductors", "design": {"substrate": "Nb3Ge", "film": "NdZn", "fit": 1}, "method": "One abrupt interface between two stoichiometric slabs in vacuum, at 0 K, with the film strained to the substrate. Indices are on the axes of each space group's standard setting. Each crystal was relaxed beforehand in r²SCAN+rVV10 in VASP. The learned potential PET-MAD ranked its faces and endings, and with D3 chose the arrangement, and but for magnetic metals and some other magnets set the film's thinning and inner displacements and each slab's far face, which DFT holds as they are. r²SCAN+rVV10 in our DFT code (PAW, 480 eV, dipole correction) relaxed up to 6 Å on each side of the interface, and the same atoms of each slab alone, for up to three pairs of endings. The values are those of the pair with the highest work of separation less the cost of its two cuts, which is the potential's less what the bare slabs gain in DFT.", "check_against_measurements": {"summary": "The works were compared with published values for 30 pairs. The 6 pairs of solid elements, whose values rest on estimated surface energies, were 0.27 J/m² off (root mean square), but the 24 of a metal on a carbide, nitride or boride, mostly measured as liquid drops and then raised by 28% (the median by which the solid metals' calculated surface energies exceed their liquids' measured surface tensions), were 1.3 J/m² too high on average, and their differences hardly beat predicting none (1.15 against 1.26 J/m²). The work functions of 41 faces, nearly all of elements, were 0.31 eV off, and 0.11 eV too low on average. Works between other compounds, and the distance, are unchecked. About a fifth of the library was added after this comparison: most of its magnets, ordered alloys and semimetals, every crystal of over 24 atoms, and those with Pr, Nd or a noble gas.", "properties": {"work of separation": {"bar": "missed, with an error in a change of 1.18 J/m², against a bar of 0.45 and 1.44 for predicting no change", "least_change_taken_as_resolved": "1.45 J/m²"}, "contact potential": {"bar": "missed, with an error in a change of 0.41 eV, against a bar of 0.30 and 0.82 for predicting no change", "least_change_taken_as_resolved": "0.45 eV"}}}, "warnings": ["The 4f electrons of Nd are held in the core, as for a trivalent atom, by pslibrary's PAW files with an added f projector that was set by agreement with VASP.", "Nothing tests how far the two crystals would react in time, or whether this interface could be grown. Other faces, endings or oxygen contents can give very different values."], "caution": "Some of these results are doubtful; see the notes after them.", "substrate": {"formula": "Nb3Ge", "space_group": "Pm-3n", "lattice_lengths_A": [5.134, 5.134, 5.134], "face": "(110)", "cells_in_the_ending": 1, "outer_planes_before_relaxing": "Nb₂, Nb₂ at 0.9 Å, Nb₂ at 1.8 Å, Ge₂ at 2.7 Å", "on_the_relaxed_bare_face": "each element's outermost atom lies at a depth of 0.0 Å for Nb and 2.6 Å for Ge", "bare_work_function_eV": 3.71}, "film": {"formula": "NdZn", "space_group": "Pm-3m", "lattice_lengths_A": [3.652, 3.652, 3.652], "face": "(110)", "cells_in_the_ending": 1, "outer_planes_before_relaxing": "NdZn, NdZn at 2.6 Å", "on_the_relaxed_bare_face": "each element's outermost atom lies at a depth of 0.0 Å for Zn and 0.0 Å for Nd", "note": "The lattice lengths are the unstrained crystal's, and the bare levels the strained film's.", "bare_work_function_eV": 3.51}, "fit": "2 cells of NdZn(110) on 1 of Nb₃Ge(110), with [1-10] along [001], in 37.3 Å² and 52 atoms; the film is strained by −0.6% and −0.6% in the plane and +0.8% along its normal", "values": {"work_of_separation_J_per_m2": 3.02, "shortest_distance_across_A": 2.72, "contact_potential_eV": -0.2}, "standard_errors": {}, "definitions": {"work_of_separation_J_per_m2": "The energy to part the interface into two relaxed slabs, with the film still strained.", "shortest_distance_across_A": "The shortest distance between an atom of the substrate and one of the film.", "contact_potential_eV": "The film's work function less the substrate's, on the bare faces that join."}, "search": ["the learned potential PET-MAD, with D3's dispersion, relaxed 30 placings of 3 pairs of endings, and has a work of separation of 3.25 J/m² for this one", "Nb₃Ge ends, before relaxing and in one cell of its face, in Nb₂, Nb₂ at 0.9 Å, Nb₂ at 1.8 Å, Ge₂ at 2.7 Å", "NdZn ends, before relaxing and in one cell of its face, in NdZn, NdZn at 2.6 Å", "the potential has no spin, and was given La in place of Nd"], "other_endings": ["in the same DFT with Nb₃Ge ending in Ge, Nb₂ at 0.9 Å, Nb₂ at 1.8 Å, Nb₂ at 2.7 Å (the cut goes through a plane of Ge₂, and leaves it partly filled, with Ge), which ranks 0.25 J/m² behind: contact potential −0.96 eV and work of separation 2.80 J/m², with a bare work function of 4.46 eV for Nb₃Ge and Zn–Ge nearest across (its joined cell's furthest atom, of Zn, moved 0.56 Å; less sure, for a slab that may have changed form)", "in the same DFT with Nb₃Ge ending in Ge₂, Nb₂ at 0.9 Å, Nb₂ at 1.8 Å, Nb₂ at 2.7 Å, which ranks 0.43 J/m² behind: contact potential −1.26 eV and work of separation 2.58 J/m², with a bare work function of 4.77 eV for Nb₃Ge and Zn–Ge nearest across (its joined cell's furthest atom, of Ge, moved 0.34 Å)"], "bonding": "shortest distance across 2.72 Å (Zn–Nb, the film's atom first); contacts within 1.17 times their covalent radii and 0.7 Å of both atoms' shortest: Zn–Nb 24.1 per nm² at 2.72–3.10 Å, Nd–Nb 13.4 per nm² at 2.88–3.45 Å", "structure": {"cell_A": [[5.134, 0.0, 0.0], [0.0, 7.26, 0.0], [0.0, 0.0, 40.32]], "symbols": "Ge Ge Nb Nb Nb Nb Nb Nb Ge Ge Nb Nb Nb Nb Nb Nb Ge Ge Nb Nb Nb Nb Nb Nb Ge Ge Nb Nb Nb Nb Nb Nb Nd Zn Nd Zn Nd Zn Nd Zn Nd Zn Nd Zn Nd Zn Nd Zn Nd Zn Nd Zn", "substrate_atoms": 32, "positions_from_the_learned_potential_A": [[0.0, 7.2, 7.15], [2.57, 3.7, 7.16], [2.57, 6.48, 7.76], [0.0, 4.43, 7.77], [1.28, 1.82, 8.72], [3.85, 1.82, 8.72], [2.57, 4.64, 9.65], [5.13, 6.26, 9.65], [5.13, 3.61, 10.55], [2.57, 0.02, 10.55], [2.57, 2.72, 11.42], [0.0, 0.92, 11.42], [1.28, 5.44, 12.35], [3.85, 5.44, 12.35], [2.57, 0.91, 13.26], [0.0, 2.72, 13.26], [0.0, 0.0, 14.17], [2.57, 3.63, 14.17], [2.57, 6.35, 15.08], [0.0, 4.54, 15.08], [1.29, 1.81, 15.98], [3.85, 1.81, 15.97], [2.57, 4.52, 16.91], [5.13, 6.36, 16.91], [5.13, 3.64, 17.72], [2.57, 7.24, 17.73], [2.57, 2.7, 18.71], [0.0, 0.96, 18.78], [1.28, 5.45, 19.58], [3.85, 5.45, 19.59], [2.57, 0.82, 20.4], [0.0, 2.92, 20.42], [0.01, 0.99, 33.17], [2.58, 2.81, 32.82], [2.58, 0.98, 30.27], [0.01, 2.8, 30.61], [0.01, 0.99, 27.68], [2.58, 2.8, 27.68], [2.56, 1.15, 24.39], [5.12, 2.6, 25.21], [5.13, 0.64, 22.26], [2.57, 3.38, 21.53], [0.01, 4.62, 33.17], [2.58, 6.44, 32.82], [2.58, 4.61, 30.27], [0.01, 6.43, 30.61], [0.01, 4.62, 27.68], [2.58, 6.43, 27.68], [2.55, 4.78, 25.04], [5.12, 6.68, 25.17], [5.13, 4.49, 22.89], [2.56, 6.0, 22.08]], "relaxed_positions_A": [[0.0, 7.2, 7.15], [2.57, 3.7, 7.16], [2.57, 6.48, 7.76], [0.0, 4.43, 7.77], [1.28, 1.82, 8.72], [3.85, 1.82, 8.72], [2.57, 4.64, 9.65], [5.13, 6.26, 9.65], [5.13, 3.61, 10.55], [2.57, 0.02, 10.55], [2.57, 2.72, 11.42], [0.0, 0.92, 11.42], [1.28, 5.44, 12.35], [3.85, 5.44, 12.35], [2.57, 0.91, 13.26], [0.0, 2.72, 13.26], [0.0, 0.0, 14.17], [2.57, 3.63, 14.17], [2.57, 6.35, 15.08], [0.0, 4.54, 15.08], [1.28, 1.82, 15.96], [3.85, 1.82, 15.96], [2.57, 4.52, 16.87], [5.13, 6.37, 16.88], [5.13, 3.65, 17.7], [2.57, 7.24, 17.73], [2.57, 2.7, 18.73], [-0.0, 0.94, 18.81], [1.27, 5.44, 19.6], [3.86, 5.44, 19.6], [2.57, 0.82, 20.39], [0.0, 2.92, 20.33], [-0.01, 0.96, 33.1], [2.56, 2.77, 32.76], [2.56, 0.94, 30.2], [-0.0, 2.77, 30.54], [-0.0, 0.95, 27.61], [2.56, 2.77, 27.61], [2.57, 1.2, 24.46], [5.13, 2.64, 25.23], [5.13, 0.47, 22.22], [2.57, 3.37, 21.51], [-0.01, 4.59, 33.1], [2.56, 6.4, 32.76], [2.56, 4.57, 30.2], [-0.0, 6.4, 30.54], [-0.0, 4.58, 27.61], [2.56, 6.4, 27.61], [2.57, 4.82, 25.05], [5.13, 6.6, 25.13], [5.13, 4.41, 22.79], [2.57, 5.97, 22.12]], "largest_force_eV_per_A": 0.029}, "notes_on_the_results": {"warnings": ["In the joined cell, through much of the slab of NdZn, some distances between neighbours have changed by about 0.3 Å beyond any strain, so it may no longer have the structure that is named."]}, "run_times": ["structure search with the learned potential PET-MAD and D3 (52 atoms): 168 s on 16 vCPUs (AMD EPYC).", "r²SCAN+rVV10 relaxation of a slab in our DFT code, 6 runs (32 to 52 atoms): 47 to 368 s each on 16 vCPUs (AMD EPYC, Intel Xeon).", "r²SCAN+rVV10 single point of a slab in our DFT code, 7 runs (20 to 52 atoms): 37 to 172 s each on 16 vCPUs (Intel Xeon).", "r²SCAN+rVV10 relaxation of a slab in our DFT code (20 atoms): 52 s on 16 vCPUs (AMD EPYC)."]}